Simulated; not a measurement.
{"formula": "Hf5Al3", "space_group": "P6_3/mcm", "property": "phonon-limited electrical resistivity", "method": {"name": "An attempt at harmonic phonons and their coupling to the electrons by linear response in r²SCAN, without spin–orbit coupling", "program": "dft", "known_error": "In our tests, several metals that have been made had an imaginary phonon in PBEsol, and of the 48 that didn't, three had one in r²SCAN."}, "notes": ["The run wasn't on the structure given, but on the one to which it relaxes again in r²SCAN without moments."], "caution": "The crystal's structure or ground state is in some doubt; see the notes after the results.", "structure": {"cell": {"a": 8.088, "c": 5.683}, "sites": [["Hf", "4d", "1/3", "2/3", 0], ["Hf", "6g", 0.239, 0, 0.25], ["Al", "6g", 0.6037, 0, 0.25]], "relaxed_in": "r²SCAN", "starting_structure": "a calculated one from the Materials Project"}, "values": {"resistivity_300K_microohm_cm": null}, "ground_state": {"method": "r²SCAN", "program": "dft", "energy_above_hull_meV_per_atom": 49, "magnetic_order": "ferromagnetic", "kind_of_order_is_decided_in_this_method": false}, "notes_on_the_results": {"notes": ["No value is given. The ground state has moments, which a run in PBEsol didn't keep, and this calculation is of the crystal without them.", "In r²SCAN it has an imaginary harmonic phonon, of 5.8i meV at q = (0.5, 0, 0) in the reciprocal axes of the cell that is given. The crystal may distort, or be held by its atoms' own motion, or the functional may be wrong. In that phonon, Al has 57% of the atoms' mean square displacement and Hf 43%. That displacement is 58% along c and 42% in the plane of a and b. Of the mean square motion between Al and its nearest neighbours (Hf), 1% is along the bonds and the rest across them.", "The remaining notes are on the crystal's structure and ground state.", "Learned potentials relaxed some other structures of this formula and put them higher, and DFT didn't calculate them, so one may still be lower.", "The magnetic order is undecided, since the lowest states are too close to rank with confidence. DFT often gives a metal weak moments that the real one lacks, so this one's may not be real."]}, "run_times": {"this_property": ["r²SCAN single point, 2 runs (16 atoms): 12 s (36 k-points) and 35 s (324 k-points) on 4 vCPUs (AMD EPYC).", "r²SCAN relaxation (16 atoms, 175 k-points, 4 steps): 12 s on 16 vCPUs (AMD EPYC).", "r²SCAN DFPT electron–phonon coupling with its ground state, Boltzmann resistivity and Eliashberg equations, stopped early after an imaginary phonon (16 atoms, 6×6×6 k-mesh, 2×2×2 q-mesh): 5.9 min on 60 vCPUs (Intel Xeon).", "Together these used 6.0 vCPU-hours."]}}